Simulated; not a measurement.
{"formula": "HgF2", "space_group": "Fm-3m", "property": "relaxed structure and ground state", "method": {"name": "HSEsol", "program": "dft", "in_general": "The crystal is relaxed with density functional theory in a plane-wave PAW code, using HSEsol, a hybrid of PBEsol with a quarter of exact exchange at short range, with spin. DFT starts from a learned potential's guess (PET-MAD or PET-OMat) where that lies near the starting structure, and from the starting structure too where the guess goes far. A few collinear magnetic orders are tried wherever a moment survives, and the relaxation keeps the starting symmetry unless such an order lowers it. All this is at 0 K, for perfectly ordered crystals, without zero-point energy, spin–orbit coupling, a Hubbard U or long-range dispersion forces. Here r²SCAN relaxes each crystal first and searches its magnetic orders. HSEsol then relaxes it again on a coarser k-mesh, and its energy is corrected to the usual mesh by the change that r²SCAN shows between the two. In HSE06, where we tested it, that leaves an error of about 2 meV per atom in an insulator, and up to 20 in a metal. Where both functionals give a crystal no moments and a gap of over 0.15 eV, and r²SCAN shows that the coarser mesh displaces its structure, that is corrected in the same way.", "caveats": ["HSEsol keeps HSE06's screening length, which HSE06's authors chose partly by its agreement with 13 solids' measured band gaps, and this crystal may have been among them."]}, "values": {"volume_Å3_per_atom": 13.79, "density_g_per_cm3": 9.57, "formation_energy_eV_per_atom": -1.505, "band_gap_eV": 2.76, "least_direct_gap_eV": 2.76, "magnetic_order": "none"}, "structure": {"cell": {"a": 5.491}, "sites": [["Hg", "4a", 0, 0, 0], ["F", "8c", 0.25, 0.25, 0.25]], "relaxed_in": "HSEsol", "starting_structure": "a measured one from the Crystallography Open Database", "before_relaxation": {"space_group": "Fm-3m", "cell": {"a": 5.54}, "sites": [["Hg", "4a", 0, 0, 0], ["F", "8c", 0.25, 0.25, 0.25]]}}, "measured": ["Measured at an unlisted temperature: a = 5.540 Å (Ebert and Woitinek, Zeitschrift für anorganische und allgemeine Chemie, 1933; COD 1010580). Cells that old were often given in kX units, and so may be 0.2% too short. The relaxed volume is 2.6% smaller."], "notes_on_the_results": {"notes": ["Relaxed HgF₂: space group Fm-3m, 3 atoms in the primitive cell, 13.79 Å³ per atom, 9.57 g/cm³", "Neighbours: Hg has 8 F at 2.38 Å [HgF₈ cube]. F has 4 Hg at 2.38 Å. The shortest Hg–Hg distance is 3.88 Å.", "Formation energy: −1.505 eV per atom, from solid Hg (space group R-3m) and F₂ molecules.", "Magnetism: no moments.", "r²SCAN had relaxed the crystal to 14.23 Å³ per atom.", "Band gap (HSEsol): 2.76 eV, direct, at Γ. On this structure r²SCAN's gap is 1.50 eV, and direct."]}, "run_times": {"this_calculation": ["r²SCAN single point, 3 runs (3 atoms): from 1 s (1,024 k-points) to 2 s (6×6×6 k-mesh, spin-polarised) on 4 vCPUs (AMD EPYC), summing to 4 s.", "r²SCAN relaxation, 2 runs (3 atoms): 3 s (1,024 k-points, 2 steps) and 4 s (6×6×6 k-mesh, 4 steps) on 4 vCPUs.", "HSEsol relaxation (3 atoms, 5×5×5 k-mesh, 5 steps): 24 s on 16 vCPUs (AMD EPYC).", "r²SCAN single point with band energies, 2 runs (3 atoms, 6×6×6 k-mesh): 1 s (bands at 2 k-points) and 2 s (bands at 68 k-points) on 4 vCPUs.", "HSEsol single point with band energies (3 atoms, 7×7×7 k-mesh, bands at 3 k-points): 9 s on 16 vCPUs (AMD EPYC).", "Together these used 9.7 vCPU-minutes."]}}